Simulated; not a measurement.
{"formula": "Cu3SbS4", "space_group": "Pmn2_1", "property": "point defect", "of": {"defect": "interstitial Cu"}, "method": {"name": "r²SCAN supercell at one k-point, searched from several starting structures in PBEsol, corrected for its size, and set against HSE06's band edges", "program": "VASP 6.6.1, with our DFT code for the band edges and the permittivity, and pydefect 0.10.1 for the correction", "known_error": "This sort of defect wasn't checked systematically, but donors' levels deeper than 0.1 eV were 0.4 eV from measured ones on average, and anion vacancies' 0.6 eV; formation energies were 0.5 eV off for Schottky and Frenkel pairs, nearly all in halides, and a like calculation of neutral oxygen vacancies was 0.8 eV off; those tests had no host whose gap r²SCAN closes."}, "notes": ["Charges from +3 to −1 were calculated, in a supercell of 64 atoms whose images lie 11.8 Å apart. There, at one mean-value k-point, away from Γ, VASP relaxed eleven defect structures with PBEsol, and then, with r²SCAN, the best at each charge that the defect held. A relaxation stops, often at its first step in the second functional, once it is predicted to gain under 4 meV more in the first or 8 meV in the second, and that gain is counted. One that runs out of steps may have up to 50 meV left. The size correction (after Kumagai and Oba) uses a static permittivity of 19 to 26 by axis, from our DFT code's perturbation theory with r²SCAN. That functional gives this crystal next to no gap, so the permittivity is a rough one, from a coarse k-mesh that avoids the points of high symmetry.", "Where Cu has a partly filled d or f shell, its levels are less sure, since r²SCAN misplaces such a shell.", "The values leave out spin–orbit coupling.", "The remaining notes are on the crystal's structure and ground state.", "A real form can lie above another if it is made at high pressure or temperature. DFT can also misrank two forms, as r²SCAN puts rutile above anatase, and hcp Co above bcc.", "r²SCAN puts Cu's and Ag's filled d levels too high, so such a compound's gap is typically 0.6 to 1.1 eV too narrow, and can close."], "caution": "Some of these results are doubtful; see the notes after them.", "values": {"host_band_gap_eV": 0.47, "stable_charges": [1, 0], "further_charges_may_be_stable": true, "transition_levels": [{"charges": "+1/0", "above_valence_band_eV": null, "below_conduction_band_eV": null}], "formation_energy_with_fermi_level_at_valence_band_top_eV": {"+1": 2.42, "0": null}, "formation_energy_with_fermi_level_in_mid_gap_eV": 2.66, "growth_for_these_energies": {"favours_the_defect": "most", "chemical_potentials_from_elements_at_0_K_eV": {"Cu": -0.58}, "in_equilibrium_with": ["the phases into which the crystal would decompose, in its place", "elemental S", "solid CuS from our own calculations"]}}, "structure": {"cell": {"a": 7.551, "b": 6.544, "c": 6.266}, "sites": [["Cu", "2a", 0, 0.1664, 0], ["Cu", "4b", 0.2514, 0.3316, 0.499], ["Sb", "2a", 0, 0.8333, 0.5026], ["S", "2a", 0, 0.1802, 0.6356], ["S", "2a", 0, 0.8324, 0.1145], ["S", "4b", 0.2388, 0.3428, 0.1352]], "relaxed_in": "r²SCAN", "starting_structure": "a calculated one from the Materials Project"}, "ground_state": {"method": "r²SCAN", "program": "our DFT code", "energy_above_hull_meV_per_atom": 21, "magnetic_order": "none"}, "notes_on_the_results": {"notes": ["Aligned by the mean electrostatic potential, HSE06's valence-band top lies 0.61 eV below r²SCAN's, and its conduction-band bottom 0.13 eV below r²SCAN's, whose gap is 0.00 eV with the supercell's settings. Since its bands meet or nearly do, r²SCAN's edges needn't be the same states as HSE06's, so whatever rests on them is rough. Unless it is said below, a deep level stays put while those edges move, so its depth changes by that edge's shift.", "The level (+1/0) isn't settled: at a charge of 0, not every starting structure settled in the search for a distortion that traps its electron. It isn't known whether the defect can turn negative. At a charge of +1 the hole has a wide orbital made of the band's own states, so that hole's energy is counted from the valence-band top, and moves with it from r²SCAN to HSE06.", "At a charge of +1, it has 3 S at 2.28 to 2.35 Å, 2 Cu at 2.55 Å and 1 Sb at 2.63 Å.", "These energies put the crystal 21 meV per atom above its competing phases of other formulas, which is within the functional's error, so it is taken as level with them, which narrows the chemical potentials' range or fixes them. From its element at 0 K, whatever else that would form, it costs 0.59 eV less.", "These further numbers aren't settled. A state at a charge of +3 isn't counted, since some of the charge is in a band. If it is counted, then by r²SCAN's own states, at +3, +1 and −1, (+3/+1) lies 0.21 eV below the conduction-band bottom. A carrier in a wide orbital is counted from its band edge there, and moves with it from r²SCAN to HSE06. The energy of so spread a hole depends on the cell. At its one k-point, the perfect crystal's highest filled level lies 0.16 eV below the valence-band top. The formation energy in mid-gap is then 2.61 eV, under the conditions of growth that favour the defect most. With a calculated band mass of 0.19 free-electron masses, a hydrogen-like model would bind the electron at a charge of 0 by under 0.01 eV.", "These numbers aren't settled, and are only for information. With the Fermi level at the valence-band top, the formation energy came out at 2.89 eV or less at a charge of 0. A bound isn't a run's energy, but that of the next charge with a weakly bound carrier added.", "Only its likeliest places were calculated, so a lower one may have been missed. With so narrow a gap in r²SCAN the bands are far from parabolic, so the band mass is rough, and so is a shallow level's depth. Only the nearest neighbours are listed, so longer bonds may be left out.", "The remaining notes are on the crystal's structure and ground state.", "Another structure of this formula, a measured one (COD 9011133) in space group I-42m, lies 7 meV per atom below the crystal."]}, "run_times": {"this_property": ["Our DFT code, r²SCAN single point (16 atoms, 36 k-points): 13 s on 4 vCPUs (AMD EPYC).", "Our DFT code, HSE06 single point with band energies, 2 runs (16 atoms, 54 k-points, bands at 4 k-points): 3.1 to 3.6 min each on 16 vCPUs (AMD EPYC).", "Our DFT code, HSE06 single point (16 atoms, 54 k-points): 1.7 min on 16 vCPUs (AMD EPYC).", "Our DFT code, r²SCAN single point with band energies (16 atoms, 64 k-points, bands at 4 k-points): 17 s on 4 vCPUs (AMD EPYC).", "Our DFT code, r²SCAN DFPT permittivity and Born charges with their ground state (16 atoms, 36 k-points): 4.6 min on 16 vCPUs (AMD EPYC).", "Our DFT code, r²SCAN DFPT Γ-point phonons with their ground state (16 atoms, 36 k-points): 47 min on 16 vCPUs (AMD EPYC).", "pydefect, finite-size charge corrections, 12 runs: 2 to 3 s each on 4 vCPUs, summing to 28 s.", "Its runs, timed or not, include those on the perfect crystal, and any on an element, but not those behind its hull of competing phases."]}}